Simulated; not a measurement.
{"formula": "TaAl2", "space_group": "Cmcm", "property": "orbital make-up of the electronic states", "method": {"name": "r²SCAN, with Löwdin's projections of the states", "program": "our DFT code", "known_error": "In our tests on 61 crystals, our DFT code and VASP agreed within 0.05 eV on a centre and 1 point on a share nine times in ten, but another choice of orbitals often changes a share by 10 to 60% of itself, and typically moves a centre by 0.1 eV, or by 0.3 for an early metal's d and 0.7 for a metal's p."}, "notes": ["Our DFT code projects the states on free atoms' orbitals, made orthogonal by Löwdin's method, and our own script averages over energy, so counts and shares are approximate.", "A shell's centre is the mean energy of the middle 80% of its filled states, over all its element's atoms, and its marks are the means around their 10% and 90% points. Its count includes its share of the bonds, so a formally empty shell has one too.", "Energies are from the Fermi level, and states are counted down to −17 eV. A shell may have gaps between its marks, so its centre is a mean and needn't be a level. Weight in a distant band can pull a mark far out, and the centre too.", "Densities of states are of both spins, and are converged to about 5%, except beside narrow peaks and in dips. Those at the Fermi level are averaged over about 0.1 eV, so beside a steep edge they take in its tail.", "The rest of the states lies in shells that aren't named, such as most elements' outer s, or in no orbital, as between the atoms. Most metals' empty p shells aren't projected on, so their neighbours' counts and shares take in part of that weight.", "These states are calculated without spin–orbit coupling, which would split Ta 5d."], "structure": {"cell": {"a": 3.904, "b": 13.186, "c": 3.768}, "sites": [["Ta", "4c", 0, 0.0863, 0.25], ["Al", "4c", 0, 0.4241, 0.25], ["Al", "4c", 0, 0.7499, 0.25]], "relaxed_in": "r²SCAN", "starting_structure": "a calculated one from the Alexandria database"}, "values": {"filled_shells": {"Ta 5d": {"electrons_per_atom": 4.3, "centre_eV": -2.29, "lower_mark_eV": -5.3, "upper_mark_eV": -0.6}, "Al 3p": {"electrons_per_atom": 2.2, "centre_eV": -3.68, "lower_mark_eV": -7.8, "upper_mark_eV": -1.0}}, "states_at_the_fermi_level_per_eV_per_atom": 0.28, "mean_states_per_eV_per_atom_in_ranges_from_the_fermi_level": {"−1.5 to 0 eV": 0.54, "−0.3 to 0 eV": 0.31, "0 to 0.3 eV": 0.3, "0 to 1.5 eV": 0.36}, "shares_at_the_fermi_level_percent": {"Ta 5d": 66, "Al 3p": 24, "the rest": 10}, "states_at_the_fermi_level_per_eV_per_atom_of_its_element": {"Ta 5d": 0.55, "Al 3p": 0.1}}, "ground_state": {"method": "r²SCAN", "program": "our DFT code", "energy_above_hull_meV_per_atom": 63, "magnetic_order": "none"}, "notes_on_the_results": {"notes": ["Within 1.5 eV of the Fermi level the density of states, per eV and atom and averaged over about 0.1 eV, is highest (0.87) at the lower end of that range. Within 1.5 eV of the Fermi level it is lowest (0.28) at the Fermi level.", "The remaining notes are on the crystal's structure and ground state.", "Another structure of this formula, one from Alexandria in space group Pnma, lies 22 meV per atom below the crystal."]}, "run_times": {"this_property": ["Our DFT code, r²SCAN single point with density of states (6 atoms, 10×10×10 k-mesh, 5,508-point k-mesh for the density of states): 16 s on 16 vCPUs (AMD EPYC)."]}}